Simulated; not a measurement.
{"series": "dissociative adsorption, as the site's atoms change (reaction: SbH₃(g) → SbH₂* + H*; crystal: Ge; face: (001)-2×1; cover of the other sites: none; site: the two atoms of one dimer)", "what_changes": "the site's atoms", "about": "These values are gathered from the members' own records, and the series may have further members that aren't given here. A pair of members is compared in the methods that have both. The methods disagree on it if two put it in opposite orders, each by more than any stated margin, and it's otherwise too close to tell if one is within that margin. Signs are counted likewise. A percentage is null where the mean size is within the margin. Agreement between methods doesn't show that they're right.", "quantities": [{"quantity": "the barrier from the lowest earlier minimum on the surface to the saddle, in eV"}, {"quantity": "the largest rise on the whole way from the reactants to the products, any desorption included, in eV"}, {"quantity": "the saddle's energy from the gas, in eV"}, {"quantity": "the adsorption energy, in eV", "methods_and_checks": ["Plane-wave PAW DFT on slabs in the DFT code, with no zero-point terms. A learned potential proposed the structures, r²SCAN+rVV10 converged them, and any other method is a single point on those. This sort of step missed our check against measurements. Against 3 measured activation energies of hydrides' and HCl's sticking on Si(001) and Ge(001), with zero-point terms added and the lowest of our mechanisms for each, r²SCAN+rVV10 was off by 0.33 eV on average (98% of their mean size), and too low in each. On the same structures the error was 0.26 eV (77%) in HSE06-D3(BJ), 0.21 eV (62%) in rev-vdW-DF2, 0.19 eV (57%) in RPBE. An apparent activation energy of sticking is only a rough measure of the saddle's energy from the gas. RPBE has no dispersion term, so can put a state that dispersion binds, as it does a large adsorbed molecule, far too high. The methods' agreement is therefore also counted without it."], "members": [{"member": "at the two atoms of one dimer (bare Ge and bare Ge)", "note": "Its own record lists a doubt.", "r²SCAN+rVV10": -0.82, "HSE06-D3(BJ)": -1.01, "rev-vdW-DF2": -0.63, "RPBE": -0.19}, {"member": "at the two atoms of one dimer (bare Ge and bare Sn)", "note": "Its own record lists a doubt. Its reaction energy is for the product in which SbH₂ goes to the Sn atom and H to the Ge atom, and its other values are for a path on which SbH₂ goes to the Ge atom and H to the Sn atom.", "r²SCAN+rVV10": -0.88, "HSE06-D3(BJ)": -1.06, "rev-vdW-DF2": -0.65, "RPBE": -0.2}], "agreement": {"margin": 0.03, "all methods but RPBE": {"on_each_member's_sign": {"agree": 2, "disagree": 0}, "on_each_pair's_order": {"agree": 0, "disagree": 0, "too_close_to_tell": 1}}, "all methods": {"on_each_member's_sign": {"agree": 2, "disagree": 0}, "on_each_pair's_order": {"agree": 0, "disagree": 0, "too_close_to_tell": 1}}, "HSE06-D3(BJ) against r²SCAN+rVV10": {"on_each_member's_sign": {"agree": 2, "disagree": 0}, "on_each_pair's_order": {"agree": 1, "disagree": 0}, "mean_difference": -0.185, "mean_absolute_difference_as_percent_of_the_mean_size": 21.8, "mean_absolute_difference_in_changes_between_members_as_percent_of_their_mean_size": 16.7}, "rev-vdW-DF2 against r²SCAN+rVV10": {"on_each_member's_sign": {"agree": 2, "disagree": 0}, "on_each_pair's_order": {"agree": 0, "disagree": 0, "too_close_to_tell": 1}, "mean_difference": 0.21, "mean_absolute_difference_as_percent_of_the_mean_size": 24.7, "mean_absolute_difference_in_changes_between_members_as_percent_of_their_mean_size": 66.7}, "RPBE against r²SCAN+rVV10": {"on_each_member's_sign": {"agree": 2, "disagree": 0}, "on_each_pair's_order": {"agree": 0, "disagree": 0, "too_close_to_tell": 1}, "mean_difference": 0.655, "mean_absolute_difference_as_percent_of_the_mean_size": 77.1, "mean_absolute_difference_in_changes_between_members_as_percent_of_their_mean_size": 83.3}}}, {"quantity": "the reaction energy, in eV", "methods_and_checks": ["Plane-wave PAW DFT on slabs in the DFT code, with no zero-point terms. A learned potential proposed the structures, r²SCAN+rVV10 converged them, and any other method is a single point on those. This sort of step missed our check against measurements. Against 3 measured activation energies of hydrides' and HCl's sticking on Si(001) and Ge(001), with zero-point terms added and the lowest of our mechanisms for each, r²SCAN+rVV10 was off by 0.33 eV on average (98% of their mean size), and too low in each. On the same structures the error was 0.26 eV (77%) in HSE06-D3(BJ), 0.21 eV (62%) in rev-vdW-DF2, 0.19 eV (57%) in RPBE. An apparent activation energy of sticking is only a rough measure of the saddle's energy from the gas. RPBE has no dispersion term, so can put a state that dispersion binds, as it does a large adsorbed molecule, far too high. The methods' agreement is therefore also counted without it."], "members": [{"member": "at the two atoms of one dimer (bare Ge and bare Ge)", "note": "Its own record lists a doubt.", "r²SCAN+rVV10": -1.97, "HSE06-D3(BJ)": -2.09, "rev-vdW-DF2": -1.59, "RPBE": -1.16}, {"member": "at the two atoms of one dimer (bare Ge and bare Sn)", "note": "Its own record lists a doubt. Its reaction energy is for the product in which SbH₂ goes to the Sn atom and H to the Ge atom, and its other values are for a path on which SbH₂ goes to the Ge atom and H to the Sn atom.", "r²SCAN+rVV10": -1.77, "HSE06-D3(BJ)": -1.86, "rev-vdW-DF2": -1.39, "RPBE": -1.02}], "agreement": {"margin": 0.03, "all methods but RPBE": {"on_each_member's_sign": {"agree": 2, "disagree": 0}, "on_each_pair's_order": {"agree": 1, "disagree": 0}}, "all methods": {"on_each_member's_sign": {"agree": 2, "disagree": 0}, "on_each_pair's_order": {"agree": 1, "disagree": 0}}, "HSE06-D3(BJ) against r²SCAN+rVV10": {"on_each_member's_sign": {"agree": 2, "disagree": 0}, "on_each_pair's_order": {"agree": 1, "disagree": 0}, "mean_difference": -0.105, "mean_absolute_difference_as_percent_of_the_mean_size": 5.6, "mean_absolute_difference_in_changes_between_members_as_percent_of_their_mean_size": 15.0}, "rev-vdW-DF2 against r²SCAN+rVV10": {"on_each_member's_sign": {"agree": 2, "disagree": 0}, "on_each_pair's_order": {"agree": 1, "disagree": 0}, "mean_difference": 0.38, "mean_absolute_difference_as_percent_of_the_mean_size": 20.3, "mean_absolute_difference_in_changes_between_members_as_percent_of_their_mean_size": 0.0}, "RPBE against r²SCAN+rVV10": {"on_each_member's_sign": {"agree": 2, "disagree": 0}, "on_each_pair's_order": {"agree": 1, "disagree": 0}, "mean_difference": 0.78, "mean_absolute_difference_as_percent_of_the_mean_size": 41.7, "mean_absolute_difference_in_changes_between_members_as_percent_of_their_mean_size": 30.0}}}]}